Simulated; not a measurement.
{"formula": "PbI2", "space_group": "R-3m", "property": "refractive index and optical absorption", "method": {"name": "r²SCAN with spin–orbit coupling, by independent particles, with the shift that would give HSE06's gap without the coupling, and without excitons, local fields or phonons", "program": "dft", "known_error": "In our tests it missed 15 measured gaps of compounds of Tl, Pb or Bi by 0.4 eV on average, mostly too low, and eight refractive indices were 4% too high."}, "notes": ["Each transition is smeared by 0.1 eV, which limits how well an onset is placed.", "Local fields would lower the index and the absorption most for light polarised perpendicular to its layers. In our tests on four layered semiconductors, that index less the one within the layers was 0.2 to 0.6 too high, so a large birefringence may be half the real one, and a small one many times too small or of the wrong sign.", "In our tests on five halides of Tl or Pb, HSE06's gap with the coupling was 0.4 to 1.0 eV narrower than the measured one.", "The remaining notes are on the crystal's structure and ground state.", "Without spin–orbit coupling, the gap in r²SCAN+rVV10 of a halide of Tl or Pb is typically about 10% too narrow.", "With spin–orbit coupling a gap in r²SCAN+rVV10 is usually too narrow, so it needn't be nearer the real one than the gap without."], "caution": "Some of these results are doubtful; see the notes after them.", "structure": {"cell": {"a": 4.561, "c": 21.282}, "sites": [["Pb", "3a", 0, 0, 0], ["I", "6c", 0, 0, 0.245]], "relaxed_in": "r²SCAN+rVV10", "starting_structure": "a measured one from the Crystallography Open Database"}, "values": {"refractive_index_at_long_wavelengths": 2.55, "electronic_permittivity": 6.52, "refractive_index_at_589_nm": 2.96, "refractive_index_at_589_nm_by_polarisation": {"across c": 3.04, "along c": 2.79}, "birefringence_at_long_wavelengths": 0.086, "birefringence_at_589_nm": 0.259, "abbe_number": null, "onset_of_direct_absorption_at_1_per_μm_eV": 2.12, "onset_above_band_gap_eV": 0.05, "onset_of_direct_absorption_at_10_per_μm_eV": 2.69, "direct_absorption_at_589_nm_per_μm": 0.79, "efficiency_of_an_ideal_solar_cell_0.5_μm_thick_by_direct_absorption_percent": 19.4}, "measured": ["Measured on PbI2 (2H, P-3m1): electronic permittivity 5.9 (along c).", "Measured on PbI2 (P-3m1): electronic permittivity 5.9 (along c, infrared reflectivity).", "Measured on PbI2 (P-3m1): refractive index 2.7.", "Measured on PbI2 (P-3m1): refractive index 2.8 (at 589 nm, in the basal plane).", "Measured on PbI2 (P-3m1): refractive index 2.13 (at 589 nm, along c)."], "ground_state": {"method": "r²SCAN+rVV10", "program": "dft", "energy_above_hull_meV_per_atom": 0, "magnetic_order": "none"}, "notes_on_the_results": {"notes": ["Every transition is moved up by 0.30 eV, which without the coupling would make the least direct gap 2.95 eV, as in HSE06. The coupling narrows r²SCAN's least direct gap by 0.87 eV, to 1.77 eV, which the shift makes 2.08 eV. It narrows r²SCAN's band gap by 0.87 eV, and the same change turns the 2.95 eV in HSE06 into 2.08 eV.", "Some polarisation reaches 1 per μm at 2.10 eV, and at 2.39 eV all of them do, a spread of 0.29 eV. By axis, it is first reached at 2.10 eV across c and 2.39 eV along c.", "Up to 9 eV, the mean ε₂, smoothed, has peaks of 12 at 3.8 eV and 9.8 at 4.9 eV.", "Light of 589 nm lies above the direct gap, so the index there is the real part of a complex one, which we haven't tested and which can change fast with the wavelength. The mean index rises by 0.3639 from 656 to 486 nm, for an Abbe number of 5.4, which doesn't count, since the crystal absorbs at or near those wavelengths.", "Sunlight (AM1.5G) offers 12.9 mA/cm² above the band gap of 2.08 eV, of which a film 500 nm thick on a mirror, with no reflection at its front, absorbs 11.9. With only the radiative loss of a perfect absorber with that gap, a film's efficiency would be 19.4%.", "Without the coupling, by the same functional and shift, absorption would reach 1 per μm at 3.23 eV, which is 0.28 eV above its band gap of 2.95 eV; the spread between polarisations would be 0.40 eV; the index at 589 nm would be 2.63; the Abbe number would be 9.8; a film's efficiency would be 3.1%."]}, "run_times": {"this_property": ["r²SCAN single point, 2 runs (3 atoms): 3 s (108 k-points) and 7 s (320 k-points) on 4 vCPUs (Intel Xeon).", "r²SCAN single point with band energies, 2 runs (3 atoms, 108 k-points): 4 s (bands at 12 k-points) and 5 s (bands at 68 k-points) on 4 vCPUs.", "HSE06 single point with band energies (3 atoms, 108 k-points, bands at 2 k-points): 29 s on 16 vCPUs (Intel Xeon).", "r²SCAN+SOC single point with band energies (3 atoms, 108 k-points, with a search for the band edges): 22 s on 16 vCPUs (AMD EPYC).", "r²SCAN+SOC single point with independent-particle optics (3 atoms, 196 k-points, 5,292-point k-mesh for the optics, 44 empty bands): 5.8 min on 16 vCPUs (AMD EPYC).", "r²SCAN single point with independent-particle optics, 2 runs (3 atoms, 196 k-points, 22 empty bands): 99 s and 2.3 min (5,292-point k-mesh for the optics) on 4 vCPUs (AMD EPYC).", "Together these used 2.1 vCPU-hours."]}}